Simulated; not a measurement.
{"formula": "Mn5In3O12", "space_group": "P1", "property": "Bader charges", "method": {"name": "r²SCAN+U (U = 1.7 eV on Mn), with Bader's analysis of the density", "program": "our DFT code", "known_error": "In our tests on over 100 crystals, our DFT code's and VASP's mean charges of an element differed by 0.01 e in the median, and by about 0.3 e at most, in perchlorates, where our DFT code's match a calculation with all the electrons."}, "notes": ["Sites are numbered by element in the order of the structure's list, and are given only where an element's atoms differ by 0.05 e or more.", "A Bader charge is not an oxidation state: in a salt it's usually smaller, and in an alloy it also counts how the atoms share the space.", "Our own script averages the atoms' charges, and gives any maximum of the density on a bond between two like atoms of a non-metal or metalloid to those atoms.", "Electrons between the atoms, as in an electride, count as an atom's unless the density has a maximum there.", "The remaining notes are on the crystal's structure and ground state.", "r²SCAN+U can choose the wrong magnetic order, or give one to a crystal that really has none."], "caution": "The crystal's structure or ground state is in some doubt; see the notes after the results.", "values": {"mean_charges_e": {"Mn": 1.81, "In": 1.97, "O": -1.24}, "charges_of_unlike_sites_e": {"Mn1": 1.8, "Mn2": 1.94, "Mn3": 1.56, "Mn4": 1.93, "Mn5": 1.8}, "mean_basin_volumes_Å3": {"Mn": 8.0, "In": 11.5, "O": 11.5}}, "structure": {"cell": {"a": 5.119, "b": 5.329, "c": 7.789, "alpha": 89.85, "beta": 88.8, "gamma": 89.76}, "sites": [["Mn", "1a", 0, 0, 0], ["Mn", "1a", 0.0034, 0.9987, 0.5072], ["Mn", "1a", 0.0181, 0.4478, 0.7612], ["Mn", "1a", 0.4959, 0.4978, 0.002], ["Mn", "1a", 0.5006, 0.4983, 0.5096], ["In", "1a", 0.4789, 0.9399, 0.7485], ["In", "1a", 0.523, 0.0593, 0.2624], ["In", "1a", 0.9745, 0.5587, 0.2453], ["O", "1a", 0.1279, 0.9374, 0.2719], ["O", "1a", 0.191, 0.6937, 0.9457], ["O", "1a", 0.1979, 0.7024, 0.5841], ["O", "1a", 0.3075, 0.1931, 0.9316], ["O", "1a", 0.3135, 0.1906, 0.559], ["O", "1a", 0.37, 0.4393, 0.2381], ["O", "1a", 0.6246, 0.56, 0.7727], ["O", "1a", 0.6972, 0.7973, 0.0813], ["O", "1a", 0.7002, 0.7963, 0.443], ["O", "1a", 0.7984, 0.2962, 0.0689], ["O", "1a", 0.8032, 0.2951, 0.4262], ["O", "1a", 0.8746, 0.0626, 0.7372]], "relaxed_in": "r²SCAN+U (U = 1.7 eV on Mn)", "starting_structure": "a calculated one from the Alexandria database"}, "ground_state": {"method": "r²SCAN+U", "program": "our DFT code", "energy_above_hull_meV_per_atom": 58, "magnetic_order": "ferromagnetic", "kind_of_order_is_decided_in_this_method": false}, "notes_on_the_results": {"notes": ["The remaining notes are on the crystal's structure and ground state.", "The magnetic order is undecided, since the lowest states are too close to rank with confidence.", "The crystal comes out as a metal with its U, which suits insulators: a U favours moments, and an order of charges or orbitals that would open a gap can be missed."]}, "run_times": {"this_property": ["Our DFT code, r²SCAN+U single point with Bader charges (20 atoms, 448 k-points, spin-polarised): 3.8 min on 16 vCPUs (AMD EPYC)."]}}